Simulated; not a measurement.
{"film": "NiSi2", "face": "NiSi₂(111)", "precursor": "NiCp2", "co_reactants": ["SiH2I2"], "abbreviations": {"CpH": "cyclopentadiene, C5H6", "Cp": "cyclopentadienyl, C5H5"}, "about": "A calculated cycle of thermal atomic layer deposition (ALD), in growth on one face of the film itself, so it says nothing of nucleation on another material. Its values are calculated, and use a measurement only where they say so. The precursor and the process may never have been tried, and volatility wasn't calculated. * marks an adsorbed species, (g) a gas and (s) a solid. Formulas show which atoms are joined, and no multiple bonds.", "caveat": "In rev-vdW-DF2's tests of this slab with Cl, CO and an adatom, a finer k-mesh than the energies' moved an energy of adsorption by up to 0.02 eV (2.5%), a wider cell (where the site was the same) by 0.009 eV (1.1%), and more held layers by 0.01 eV (1.2%), where the percentages are of those energies' mean size.", "series": ["Thermal ALD on NiSi₂(111) with SiH2I2, in which the metal's precursor changes", "Thermal ALD on NiSi₂(111) from NiCp2, in which the co-reactant changes", "Thermal ALD from NiCp2 and SiH2I2, in which the film or its face changes"], "conditions": "NiCp2 at 10 Pa for 2 s, then SiH2I2 at 100 Pa for 10 s, each followed by 5 s in vacuum.", "method": {"slab": "The slab was cut from the crystal at rev-vdW-DF2's lattice (a = 5.437 Å), and is 10.9 Å thick, with its lowest 50% of atoms held and Si outermost. In rev-vdW-DF2 it had the lowest surface energy of 18 endings of 9 low-index faces that aren't polar, each in its smallest cell, at chemical potentials midway between those of the film's equilibria with its two neighbouring solids.", "dft": "Plane-wave PAW DFT in our DFT code. Each adsorbed fragment and each step was calculated alone on a slab about 11 to 14 Å wide. Learned potentials proposed poses and paths, and rev-vdW-DF2 gave the structures and the adsorbates' harmonic vibrations. r²SCAN+rVV10, optB88-vdW and RPBE are single points on those. optB88-vdW is close kin to rev-vdW-DF2, so their agreement shows little. RPBE has no dispersion, and can leave a molecule unbound on those structures, which acts as a false barrier to its landing, so its kinetics means little for bulky precursors.", "network": "The steps were listed by rule: the loss of each ligand, the scissions of small fragments, chosen transfers of H and of ligands, and the ways to volatile products. A step outside that list may be faster. A metal complex or silane that any of our cycles doses is taken only in the pose in which it lands, even where a step makes it on the face. Some have a form that is lower by 0.2 to about 2 eV, so such a step can be far too slow. A larger ligand breaks down only by the one or two routes that a rough search with the learned potential PET-MAD found easiest, and takes H in one order. That choice matters: for one Ru precursor, adding other cycles' carbon fragments cut the growth 7 to 600 times, and the precursor's own deposition thousands of times.", "rates": "Harmonic transition-state theory, on the adsorbates' own modes less a saddle's lowest, with those under 50 cm⁻¹ raised to that, and ideal gases with their full entropy. There's no tunnelling, and equivalent paths count once. Diffusion and a molecule's landing in its adsorbed state are assumed to have no barrier. An atom joins or leaves a solid, with no barrier, as a bare adatom. On a flat face a lone one usually lies well above the solid, so the last ligand may leave more easily at a real step or island. A metal atom can also do so with one of the face's O, as at a kink, and in a further run with one halogen. Either can give etching, which may or may not be real. Where DFT's layers of a compound film's own elements, or of Al or Zn, gather into islands, atoms also pass straight between those and the solids, which can speed etching as well as growth, though a step's values are a lone adatom's. Other atoms first have to leave theirs.", "simulation": "Our own mean-field rate equations, with 15 sites a nm² and nothing fitted to measurements, ran from the clean face for up to 100 cycles. Residues can go on building up for thousands, so even a growth that isn't marked as still changing may later fall, or stop. By-products never return, one with a metal, Si or B but no C or H leaves no faster than its vapour pressure in that functional allows (where it isn't also a reactant, and the calculated solids and 100 Pa of O2 can make it up; RPBE's is often many powers of ten above the others', and can give false etching), and the face keeps its structure. In a cycle, residues stay on top and block the face, and a solid that their chemical potentials favour is only noted. The precursor was also run by itself, on the steps that all its cycles on this face share, and once more with its metal's carbides, nitrides, oxides and phosphides free to grow and one atomic layer of the film within reach. Any carbon of its own can also become graphite, with no barrier, in a third such run, and in no other. In those three its own O, and its N except on a nitride, are crowded as its other fragments are. No other solid has a surface of its own, so the model can miss the growth of an oxide that ends a real window. The cycles ended sooner only where they repeated exactly, or were very slow to integrate. Any others are marked as still changing if their deposit varied by over 5% plus 0.005 atoms a nm² in the last 30, unless they swing. A swing's mean can depend on the time steps. The metal and each calculated compound of the film's two elements can grow, with no barrier to nucleation or to mixing, though a bare metal atom reaches a compound only through its pure solid, and one atomic layer of the earlier film can react in each cycle, or in the whole of a reactant's run by itself. Many windows rest on that depth. Si or B that nothing takes up stays adsorbed, so its dose limits itself by assumption. Bare foreign adatoms that are under 1e-20 a site name no solid, unless the face also holds islands of them, or bare carbon chains.", "crowding": "A fragment's binding weakens as in DFT's layers of it, or of one with the same two or more atoms other than H, and steeply beyond the densest, which a small cell can make too sharp for a large ligand. Any other, and NH3, is raised by the layer's spreading pressure times its van der Waals footprint, and if it's volatile by at most its binding. Any attraction in DFT's layers is left out, unless single atoms gather into islands. A gas with a calculated vapour pressure counts as volatile above 1e-4 Pa, a sharp switch that can itself start or stop the growth. Only this cycle's own layers lend their curves, so another cycle on this face may crowd the same fragment differently. A molecule that may lie on top of the layer takes almost no room, so one that evaporates slowly can pile up past a layer. A metal complex's saddle is raised as its reactants are, and any other by the mean of its two sides. There are no hydrogen bonds between unlike species, so NH3 and H2O are hindered too much. In 5678 of our rev-vdW-DF2 calculations of a fragment or a saddle in a layer of another, made after this rule was chosen, the mean rise was 0.52 eV, and 0.80 eV by this rule, whose mean error was 0.50 eV (77% of the rises' mean size). 40% of those layers were of O, CO, Cl or F, and 75% on pure metals. A full layer can jam, since a step's products need their whole size in it, which can give a false lack of growth. Growth can be very sensitive to those sizes: making one residue 7% smaller cut one cycle's a hundredfold, and giving fragments that differ only in H their own sizes, in place of one, moved some onsets by over 200 K, in several functionals alike. The model also assumes that H crowds only H, that bare metal atoms crowd only each other, that a co-reactant's own O, N, halogen, Si, B, Al or Zn species crowd only each other (but for O beside a halide or oxide precursor), and that all the rest crowd each other. In DFT's layers those groups do crowd each other. The assumption stands in for a real layer's defects and for reactions on top of it, so the groups' amounts can add up to more than a real face holds. One further run has a single group. Where a layer was calculated in two cells, and its lone fragment binds more strongly in the wider one than in the narrower, that gain is left out, as is any smaller repulsion."}, "checks_against_measurements": ["This model missed our pass mark against published processes (70% of each outcome right, and temperatures within 50 K, better than guessing their median and 75% in order). So did an earlier version, whose cases guided its changes. It ran at its own doses, on flat faces, and is fitted to no case, but wasn't built blind to any. Growth counted, self-limited or not, at any temperature that the paper tried, unless one foreign solid stayed favoured. The figures are rev-vdW-DF2's. Its new cases are too few for a pass. Of 6 processes that grew the metal, it grew it in 3, but all of those are just old cases with one more dose. In 6 that grew an oxide or a nitride, it grew no metal, but nothing else either. For 7 precursors, its temperatures of decomposition were a mean 219 K from the published ones (42% of the absolute temperature; +162 K with its sign), or 120 K (23%; +40 K) if their carbon can become graphite, against 85 K for guessing their median. Many of the published ones are only upper bounds, and one is disputed. On the old cases, which are no test of the changes, it grew the metal in 19 of the 24 that did (RPBE in 4, and rev-vdW-DF2 in 2 if every adsorbate crowds every other), and wrongly in 3 of the 11 that didn't. It was off by 78 K (16%; +58 K) in 18 lowest reported temperatures of growth, against 47 K for guessing, and by 267 K (50%; +255 K) in 8 of decomposition, or 126 K (24%; +37 K) with graphite, against 86 K. Temperatures outside 50 to 650 °C count as those ends, and without graphite 9 of the 15 precursors didn't decompose below 650 °C. Most of the processes that grew the metal burn the ligands of Ru, Rh or Ir, and none confirms the model's growth from a chloride, or of a silicide or an aluminide.", "Against the tabulated enthalpies of 26 whole reactions of 12 precursors (halides, carbonyls and RuO₄), for each molecule of precursor, the mean absolute error was 1.57 eV (47% of the mean size) in rev-vdW-DF2, 1.59 (47%) in r²SCAN+rVV10, 1.94 (57%) in optB88-vdW and 1.76 (52%) in RPBE. Every one was too far uphill in every method, so the methods' spread doesn't show this error. VASP repeated three of them in all but RPBE, and was a further 0.05 to 0.36 eV uphill (2% to 13% of the error). In rev-vdW-DF2, 93 differences between them of over 0.3 eV (5.1 on average) were 15% off, and 95% had the right sign. So rev-vdW-DF2 missed our pass mark (0.5 eV and 15%). For 3 that burn two precursors' ligands, the mean absolute error was 5.53 eV (8.9% of the mean size) in rev-vdW-DF2, 4.46 (7.1%) in r²SCAN+rVV10, 5.67 (9.1%) in optB88-vdW and 4.88 (7.8%) in RPBE. So rev-vdW-DF2 missed our pass mark (the same).", "Against 15 barriers of small molecules on Ru, Rh, Ir and NiAl, derived from measurements (three are those of functionals that match molecular beams, one of them RPBE), the mean absolute error was 0.41 eV (46% of the mean size) in rev-vdW-DF2, 0.50 (55%) in r²SCAN+rVV10, 0.35 (39%) in optB88-vdW and 0.16 (18%) in RPBE. On average rev-vdW-DF2 put the 7 from the gas 0.56 eV (77%) too low, the 5 splittings on the surface 0.29 eV (31%) too low and the 3 recombinations 0.28 eV (22%) too high. In rev-vdW-DF2, 29 differences between them of over 0.2 eV (0.87 on average) were 58% off, and 86% had the right sign. So rev-vdW-DF2 missed our pass mark (0.2 eV and 25%, with differences under 50% off and 85% right in sign). RPBE met it. Trends between faces are barely tested. No measured case had a halogen, a precursor or a large ligand, or was on Mo or a silicide.", "Against 9 binding energies of H, O and small molecules on Ru, Rh and Ir, derived from measurements, the mean absolute error was 0.33 eV (29% of the mean size) in rev-vdW-DF2, 0.49 (43%) in r²SCAN+rVV10, 0.33 (29%) in optB88-vdW and 0.29 (25%) in RPBE. In rev-vdW-DF2, all of them were too strong. RPBE's error is mostly that of NH₃ and two alkanes, which it binds too weakly or not at all. In rev-vdW-DF2, 7 differences between them of over 0.2 eV (0.61 on average) were 25% off, and 100% had the right sign. So rev-vdW-DF2 missed our pass mark (0.2 eV and 25%, with differences under 50% off and 85% right in sign). Trends between faces are barely tested. No measured case had a halogen, a precursor or a large ligand, or was on Mo or a compound."], "this_network": {"fragments": 71, "steps": {"with a saddle": 89, "with no saddle on their lowest proposed path": 6, "with an estimated top": 1, "dropped, since a fragment of theirs falls apart by itself": 1}, "layers": 13}, "how_steps_are_given": "Each functional's list is the reaction energy and the barrier (electronic, in eV), and log10 of the rate constant per second at 200, 300 and 400 °C. All are for the bare face, and count from reactants that lie apart, so crowding changes them. A rate is the constant times each reactant's coverage, and a landing's is for one site at its dose's pressure. The bonds and the prefactor are rev-vdW-DF2's, and the prefactor goes with the electronic barrier at 300 °C. The lists of fastest steps rank only scissions, chosen transfers and desorption, and not additions or most other reverse steps, which may be faster.", "cycle": {"simulation": "rev-vdW-DF2's at 350 °C", "outcome": "self-limited growth, off the film's composition, with solid C favoured", "its last cycle's balance for each Ni atom, to two figures, without traces but with side reactions, which an endless supply of gas can make huge": "NiCp2(g) + 1.4 SiH2I2(g) → 0.99 NiSi(s) + 2 CpH(g) + 0.39 SiI2(g) + 0.54 I2(g) + 0.84 HI(g)", "route": "One closed route along that cycle's net flows, for one unit of NiSi. Others run beside it, so its net reaction needn't be the balance.", "net": {"reaction": "NiCp2(g) + SiH2I2(g) → NiSi(s) + 2 CpH(g) + I2(g)", "electronic energy, and free energy at 200, 300 and 400 °C with each gas at 1 bar, in eV": {"rev-vdW-DF2": [-0.77, -1.24, -1.36, -1.47], "r²SCAN+rVV10": [-0.19, -0.66, -0.77, -0.88], "optB88-vdW": [-0.63, -1.11, -1.22, -1.33], "RPBE": [-0.59, -1.06, -1.18, -1.29]}, "agreement": "The functionals agree on the sign at 300 °C, where they differ by up to 0.59 eV, or 52% of its mean size.", "by_other_methods": {"about": "Enthalpy at 298 K, partly from measurement. The gases and the solid's free atoms are in each method, in Gaussians, with rev-vdW-DF2's vibrations. The atoms condense by their elements' measured enthalpies of sublimation (CRC Handbook, 2000), and a compound forms from its elements in rev-vdW-DF2. It has no spin–orbit coupling, whose lowering of a heavy atom would put deposition further downhill. No rate or simulation uses it. Against the tabulated enthalpies of 12 reductions of gaseous halides and oxides by H₂, the mean absolute error was 0.46 eV (20% of the mean size) in ωB97M-V, 0.55 (23%) in ωB97M(2) and 0.35 (15%) in CCSD(T). So ωB97M-V missed our pass mark (0.5 eV and 15%). On the 26 reactions by which the slabs' methods were checked, the mean absolute error was 0.72 eV (21% of the mean size) in ωB97M-V, 0.85 (25%) in ωB97M(2) and 0.32 (9.4%) in CCSD(T). On the 3 that burn ligands, the mean absolute error was 1.68 eV (2.7% of the mean size) in ωB97M-V, 1.68 (2.7%) in ωB97M(2) and 0.32 (2.1%) in CCSD(T) (on the 1 that gave a value). No scored case had Rh or Ir. The double hybrid ωB97M(2) can break down on Ni and Co complexes: it gives 4.0 eV for Ni(CO)4 → Ni + 4 CO, over twice CCSD(T)'s 1.9. No scored case had Co.", "enthalpy_at_25_°C_eV": {"CCSD(T)": 0.07, "ωB97M-V": -0.48, "ωB97M(2)": 0.47}}}, "doses": [{"dose": "NiCp2", "sum": "NiCp2(g) → Ni(cyclo[CCHCHCHCH])* + CpH(g)", "steps": [{"step": "NiCp2(g) → NiCp2*", "rev-vdW-DF2": [-1.22, 0.0, 3.8, 3.7, 3.7], "r²SCAN+rVV10": [-1.02, 0.0, 3.8, 3.7, 3.7], "optB88-vdW": [-1.25, 0.0, 3.8, 3.7, 3.7], "RPBE": [-0.12, 0.0, -1.4, -1.4, -1.4]}, {"step": "NiCp2* → Ni(Cp)* + (Cp)*", "note": "Its top is the highest of several saddles.", "rev-vdW-DF2": [-1.87, 0.63, 6.7, 7.9, 8.7], "r²SCAN+rVV10": [-1.91, 0.54, 7.7, 8.7, 9.4], "optB88-vdW": [-1.89, 0.55, 7.6, 8.6, 9.3], "RPBE": [-1.37, 0.68, 6.2, 7.4, 8.3], "bonds_at_the_saddle": "Ni–C 2.12 Å", "log10_prefactor": 13.4}, {"step": "Ni(Cp)* → Ni* + (Cp)*", "rev-vdW-DF2": [0.28, 0.51, 7.8, 8.8, 9.4], "r²SCAN+rVV10": [0.31, 0.62, 6.7, 7.8, 8.6], "optB88-vdW": [0.23, 0.49, 8.0, 8.9, 9.5], "RPBE": [0.17, 0.51, 7.9, 8.8, 9.4], "bonds_at_the_saddle": "Ni–C 2.39 Å", "log10_prefactor": 13.2}, {"step": "(Cp)* → cyclo[CCHCHCHCH]* + H*", "rev-vdW-DF2": [0.08, 1.33, -0.6, 1.6, 3.2], "r²SCAN+rVV10": [-0.07, 1.25, 0.2, 2.3, 3.7], "optB88-vdW": [0.13, 1.44, -1.8, 0.6, 2.3], "RPBE": [0.25, 1.5, -2.4, 0.1, 1.9], "bonds_at_the_saddle": "C–H 1.75 Å", "log10_prefactor": 13.3}, {"step": "(Cp)* + H* → CpH*", "rev-vdW-DF2": [-0.36, 0.89, 3.7, 5.2, 6.3], "r²SCAN+rVV10": [-0.34, 0.99, 2.6, 4.3, 5.6], "optB88-vdW": [-0.31, 0.96, 2.9, 4.6, 5.8], "RPBE": [-0.25, 0.92, 3.3, 4.9, 6.1], "bonds_at_the_saddle": "C–H 1.33 Å", "log10_prefactor": 13.0}, {"step": "CpH* → CpH(g)", "rev-vdW-DF2": [1.46, 1.46, 3.5, 6.1, 7.8], "r²SCAN+rVV10": [1.65, 1.65, 1.5, 4.4, 6.4], "optB88-vdW": [1.48, 1.48, 3.3, 5.9, 7.7], "RPBE": [0.45, 0.45, 13.0, 13.1, 13.1], "log10_prefactor": 18.9}, {"step": "Ni* + cyclo[CCHCHCHCH]* → Ni(cyclo[CCHCHCHCH])*", "note": "Its lowest proposed path had no saddle. Any further barrier is the height of a pose on that path over the lowest one.", "rev-vdW-DF2": [-0.24, 0.4, 9.3, 10.2, 10.8], "r²SCAN+rVV10": [-0.27, 0.51, 8.2, 9.2, 10.0], "optB88-vdW": [-0.29, 0.37, 9.7, 10.4, 11.0], "RPBE": [-0.32, 0.44, 8.9, 9.9, 10.5], "log10_prefactor": 13.7}]}, {"dose": "SiH2I2", "sum": "Ni(cyclo[CCHCHCHCH])* + SiH2I2(g) → NiSi(s) + CpH(g) + I2(g)", "steps": [{"step": "Ni(cyclo[CCHCHCHCH])* → Ni* + cyclo[CCHCHCHCH]*", "note": "Its lowest proposed path had no saddle. Any further barrier is the height of a pose on that path over the lowest one.", "rev-vdW-DF2": [0.24, 0.64, 6.8, 8.0, 8.9], "r²SCAN+rVV10": [0.27, 0.77, 5.4, 6.9, 7.9], "optB88-vdW": [0.29, 0.66, 6.6, 7.9, 8.8], "RPBE": [0.32, 0.76, 5.5, 7.0, 8.0], "log10_prefactor": 13.6}, {"step": "SiH2I2(g) → SiH2I2*", "rev-vdW-DF2": [-0.54, 0.0, 4.7, 4.6, 4.6], "r²SCAN+rVV10": [-0.54, 0.0, 4.7, 4.6, 4.6], "optB88-vdW": [-0.65, 0.0, 4.7, 4.6, 4.6], "RPBE": [0.25, 0.25, -2.5, -1.7, -1.2]}, {"step": "SiH2I2* → SiH2I* + I*", "rev-vdW-DF2": [-1.08, 0.24, 10.2, 10.7, 10.9], "r²SCAN+rVV10": [-1.23, 0.31, 9.5, 10.0, 10.4], "optB88-vdW": [-1.07, 0.26, 10.0, 10.4, 10.8], "RPBE": [-0.99, 0.41, 8.4, 9.1, 9.6], "bonds_at_the_saddle": "I–Si 2.54 Å", "log10_prefactor": 12.8}, {"step": "SiH2I* → SiH2* + I*", "note": "Its lowest proposed path had no saddle. Any further barrier is the height of a pose on that path over the lowest one.", "rev-vdW-DF2": [-0.14, 0.41, 8.0, 8.7, 9.2], "r²SCAN+rVV10": [-0.19, 0.52, 6.8, 7.7, 8.4], "optB88-vdW": [-0.07, 0.48, 7.3, 8.1, 8.7], "RPBE": [-0.06, 0.58, 6.1, 7.2, 7.9], "log10_prefactor": 12.3}, {"step": "SiH2* → SiH* + H*", "rev-vdW-DF2": [-0.1, 0.39, 9.5, 10.1, 10.5], "r²SCAN+rVV10": [-0.14, 0.42, 9.1, 9.8, 10.3], "optB88-vdW": [-0.12, 0.42, 9.2, 9.9, 10.3], "RPBE": [-0.13, 0.37, 9.7, 10.3, 10.7], "bonds_at_the_saddle": "Si–H 1.98 Å", "log10_prefactor": 13.5}, {"step": "SiH* → Si* + H*", "note": "Its lowest proposed path only rose, with no saddle, so the barrier is a lower bound for that path.", "rev-vdW-DF2": [-0.28, 0.14, 11.8, 12.0, 12.2], "r²SCAN+rVV10": [-0.3, 0.19, 11.3, 11.6, 11.8], "optB88-vdW": [-0.32, 0.14, 11.8, 12.0, 12.2], "RPBE": [-0.33, 0.14, 11.8, 12.0, 12.1], "log10_prefactor": 13.2}, {"step": "cyclo[CCHCHCHCH]* + H* → (Cp)*", "rev-vdW-DF2": [-0.08, 1.25, 0.3, 2.6, 4.2], "r²SCAN+rVV10": [0.07, 1.33, -0.5, 1.9, 3.6], "optB88-vdW": [-0.13, 1.31, -0.4, 2.0, 3.7], "RPBE": [-0.25, 1.25, 0.3, 2.5, 4.2], "bonds_at_the_saddle": "C–H 1.75 Å", "log10_prefactor": 13.6}, {"step": "(Cp)* + H* → CpH*", "values": "as above"}, {"step": "CpH* → CpH(g)", "values": "as above"}, {"step": "2 I* → I2*", "note": "Its lowest proposed path had no saddle. Any further barrier is the height of a pose on that path over the lowest one.", "rev-vdW-DF2": [1.84, 1.84, -6.3, -2.8, -0.4], "r²SCAN+rVV10": [2.14, 2.14, -9.5, -5.5, -2.6], "optB88-vdW": [1.88, 1.88, -6.8, -3.2, -0.7], "RPBE": [1.69, 1.69, -4.8, -1.6, 0.7], "log10_prefactor": 13.4}, {"step": "I2* → I2(g)", "rev-vdW-DF2": [0.95, 0.95, 5.8, 7.4, 8.5], "r²SCAN+rVV10": [0.95, 0.95, 5.8, 7.4, 8.5], "optB88-vdW": [0.98, 0.98, 5.5, 7.1, 8.3], "RPBE": [0.45, 0.45, 11.2, 11.8, 12.3], "log10_prefactor": 15.8}, {"step": "Ni* → Ni(s)", "reaction_energy_eV": {"rev-vdW-DF2": 0.28, "r²SCAN+rVV10": 0.28, "optB88-vdW": 0.23, "RPBE": 0.4}}, {"step": "1/2 Ni(s) + Si* → 1/2 NiSi2(s)", "times": "2", "reaction_energy_eV": {"rev-vdW-DF2": -0.59, "r²SCAN+rVV10": -0.73, "optB88-vdW": -0.47, "RPBE": -0.49}}, {"step": "NiSi2(s) → NiSi(s) + Si*", "reaction_energy_eV": {"rev-vdW-DF2": 0.1, "r²SCAN+rVV10": 0.3, "optB88-vdW": -0.01, "RPBE": 0.04}}]}]}, "competing_reactions": {"fastest_steps_of_each_reactant_and_ligand": {"NiCp2*": [{"step": "NiCp2* → NiCp2(g)", "rev-vdW-DF2": [1.22, 1.22, 6.4, 8.5, 10.0], "r²SCAN+rVV10": [1.02, 1.02, 8.5, 10.2, 11.4], "optB88-vdW": [1.25, 1.25, 6.1, 8.3, 9.8], "RPBE": [0.12, 0.12, 13.0, 13.1, 13.1], "log10_prefactor": 19.2}, {"step": "NiCp2* → Ni(Cp)* + (Cp)*", "values": "as above"}, {"step": "NiCp2* + H* → Ni(Cp)* + CpH*", "note": "Its top isn't a converged saddle, but is held where a learned potential's was.", "rev-vdW-DF2": [-2.23, 0.64, 6.7, 7.9, 8.7], "r²SCAN+rVV10": [-2.25, 0.55, 7.5, 8.6, 9.3], "optB88-vdW": [-2.19, 0.62, 6.8, 8.0, 8.8], "RPBE": [-1.62, 0.61, 7.0, 8.1, 8.9], "log10_prefactor": 13.5}], "SiH2I2*": [{"step": "SiH2I2* → SiH2I2(g)", "rev-vdW-DF2": [0.54, 0.54, 11.7, 12.5, 13.0], "r²SCAN+rVV10": [0.54, 0.54, 11.6, 12.5, 13.0], "optB88-vdW": [0.65, 0.65, 10.5, 11.5, 12.2], "RPBE": [-0.25, 0.0, 13.0, 13.1, 13.1], "log10_prefactor": 17.2}, {"step": "SiH2I2* → SiH2I* + I*", "values": "as above"}, {"step": "SiH2I2* → SiHI2* + H*", "rev-vdW-DF2": [-0.88, 7.0, 8.0, 8.8], "r²SCAN+rVV10": [-1.07, 0.77, 5.9, 7.1, 8.0], "optB88-vdW": [-0.87, 0.71, 6.5, 7.7, 8.5], "RPBE": [-0.78, 0.76, 6.1, 7.3, 8.2], "bonds_at_the_saddle": "Si–H 1.99 Å", "log10_prefactor": 13.9}], "(Cp)*": [{"step": "(Cp)* → cyclo[CCHCHCHCH]* + H*", "values": "as above"}, {"step": "(Cp)* → CHCHCHCHCH*", "rev-vdW-DF2": [0.44, 1.66, -4.8, -1.9, 0.2], "r²SCAN+rVV10": [0.29, 1.63, -4.4, -1.5, 0.5], "optB88-vdW": [0.39, 1.69, -5.1, -2.1, 0.0], "RPBE": [0.52, 1.88, -7.1, -3.8, -1.4], "bonds_at_the_saddle": "C–C 2.45 Å", "log10_prefactor": 12.8}]}, "the_precursor_alone": {"about": "One dose and purge of the precursor on the clean face at 400 °C, in rev-vdW-DF2's simulation.", "gases_given_off_less_taken_up_per_nm2": {"NiCp2(g)": -3.9, "CpH(g)": 3.9, "C2H2(g)": 0.038}, "left_on_each_nm2": {"cyclo[CCHCHCHCH]*": 3.9, "Si*": 0.91}, "one_of_its_routes": "NiSi2(s) + NiCp2(g) → 2 NiSi(s) + CpH(g) + cyclo[CCHCHCHCH]*", "steps": [{"step": "NiCp2(g) → NiCp2*", "values": "as above"}, {"step": "NiCp2* → Ni(Cp)* + (Cp)*", "values": "as above"}, {"step": "Ni(Cp)* → Ni* + (Cp)*", "values": "as above"}, {"step": "(Cp)* → cyclo[CCHCHCHCH]* + H*", "values": "as above"}, {"step": "(Cp)* + H* → CpH*", "values": "as above"}, {"step": "CpH* → CpH(g)", "values": "as above"}, {"step": "Ni* → Ni(s)", "values": "as above"}, {"step": "NiSi2(s) → NiSi(s) + Si*", "times": "2", "values": "as above"}, {"step": "1/2 Ni(s) + Si* → 1/2 NiSi2(s)", "times": "2", "values": "as above"}]}, "by_thermodynamics": {"about": "Each reactant's most favourable overall reaction by itself or with the film, whatever its rate, among the calculated solids and this network's gases, by rev-vdW-DF2's free energy at 300 °C.", "NiCp2": {"reaction": "11 NiSi2(s) + NiCp2(g) → 12 NiSi(s) + 10 SiC(s) + 5 H2(g)", "electronic energy, and free energy at 200, 300 and 400 °C with each gas at 1 bar, in eV": {"rev-vdW-DF2": [-9.25, -11.6, -11.86, -12.13], "r²SCAN+rVV10": [-8.64, -10.99, -11.25, -11.52], "optB88-vdW": [-10.28, -12.62, -12.89, -13.16], "RPBE": [-5.39, -7.73, -7.99, -8.26]}, "agreement": "The functionals agree on the sign at 300 °C, where they differ by up to 4.90 eV, or 45% of its mean size."}, "SiH2I2": {"reaction": "SiH2I2(g) → 1/2 Si(s) + 1/2 SiI4(g) + H2(g)", "electronic energy, and free energy at 200, 300 and 400 °C with each gas at 1 bar, in eV": {"rev-vdW-DF2": [-0.11, -0.29, -0.32, -0.35], "r²SCAN+rVV10": [-0.06, -0.24, -0.27, -0.3], "optB88-vdW": [-0.1, -0.27, -0.3, -0.34], "RPBE": [0.06, -0.11, -0.14, -0.17]}, "agreement": "The functionals agree on the sign at 300 °C, where they differ by up to 0.18 eV, or 70% of its mean size."}}, "decomposition_in_the_gas": {"method": "Single points in Gaussian bases in our DFT code, on PBE0-D3(BJ) structures, for the single steps that a search with the learned potential OrbMol-v2 found likeliest. Saddles have transition-state theory's rates, and bonds that break without one a ceiling, from rejoining at every collision. The rates are for 10 Pa of the vapour in 100 Pa of N2, and are forward ones alone, so less is lost where the products rejoin. Surfaces, chains and routes of several steps aren't counted, and can be far faster. Against 5 measured rates of silanes' and aluminium alkyls' eliminations at high pressure, the rates were off by a mean factor of 18.1 in ωB97M-V, 19.8 in PBE0-D3(BJ) and 86.0 in r²SCAN-D4. As free-energy barriers, in ωB97M-V, 8 differences between them of over 0.2 eV (0.68 on average) were 29% off, and 100% had the right sign. So ωB97M-V missed our pass mark (tenfold, with differences under 50% off and 85% right in sign). No transition metal's rate was checked, nor the slowing at low pressure. These rates aren't in the simulation.", "NiCp2": {"fastest_at_400_°C": "NiCp2 → NiCp + Cp", "doubts": ["Some of these results are doubtful; see the notes after them."], "log10 of a ceiling on the calculated channels' forward rate per second at 200, 300 and 400 °C": {"ωB97M-V": [-16.3, -10.0, -5.5], "PBE0-D3(BJ)": [-17.3, -10.8, -6.2], "r²SCAN-D4": [-20.6, -13.5, -8.5], "ωB97M(2)": [-19.8, -12.8, -7.9], "CCSD(T)": [-20.6, -13.5, -8.5]}, "notes_on_the_results": {"doubts": ["ωB97M-V's energy of NiCp2 → NiCp + Cp is 38 kJ/mol below CCSD(T)'s 390 (both electronic), so the main value is unsure."]}}, "SiH2I2": {"fastest_at_400_°C": "SiH2I2 → SiHI + HI", "log10 of the calculated channels' forward rate per second at 200, 300 and 400 °C": {"ωB97M-V": [-13.2, -8.7, -5.7], "PBE0-D3(BJ)": [-14.2, -9.5, -6.2], "r²SCAN-D4": [-14.1, -9.3, -6.1], "ωB97M(2)": [-13.8, -9.3, -6.1], "CCSD(T)": [-13.5, -9.0, -5.8]}}}}, "simulated_growth": {"about": "Simulated every 25 °C. Growth is the metal's atoms a nm² in the last cycle, and counts from 0.15. It's unlimited, as in chemical vapour deposition, if it's over 30 or if a dose of the precursor by itself still deposits over a quarter as much after 200 to 1,900 s of it, on the shared steps, which lack any traps or routes that this cycle's add. That deposit may then still be changing, by tenfold or more. What one reactant deposits otherwise is named at about that share, and etching is a net loss of the metal. Such rates assume an endless supply of gas. Self-limited growth needn't be saturated, since the cycle may clear the residues that stop a reactant by itself. A window is where growth is self-limited, the metal's share of the deposit is within 9 at.% of the film's, the precursor doesn't go on depositing with its residues, and no foreign solid is named. One is named only if it's favoured at the end of every dose (in unlimited growth, of the precursor's), among the elements and the incomplete set of compounds, nearly all binary, that were calculated. The face also has to hold over one atom a nm² of each of its foreign elements, even if only in whole ligands, so a solid may be favoured within a window too. Of several, the one that gains most for each of its atoms is named, though another may be more stable. All four functionals put every checked deposition from a halide, a carbonyl or RuO4 too far uphill, by about half of its enthalpy's mean size, so a lack of growth, or etching, may be false even where they agree.", "doubt": "Any metal from the precursor by itself grows at this compound face's rates, though it would soon cover the face, so such growth may be false. The precursor's carbon has no sink in the model's main runs, so any that stays shuts the face, and limits the growth by assumption. A lack of deposition by the precursor alone, or a window's upper end, is therefore no sign that it's stable. In the other limit, if its carbon can also become graphite with no barrier, which may be too easy, the precursor alone first goes on depositing at 625 °C in rev-vdW-DF2. Only bare C atoms and chains become graphite, so any other fragments can jam the face, and delay that by over 100 K. ", "rev-vdW-DF2": {"outcomes": {"50 to 225 °C": "no growth of NiSi2", "250 °C": "no growth of NiSi2, with solid C favoured", "275 to 350 °C": "self-limited growth, off the film's composition, with solid C favoured", "375 to 400 °C": "self-limited growth, with solid SiC favoured", "425 to 650 °C": "self-limited growth, with solid C favoured"}, "°C": [100, 150, 200, 250, 300, 350, 400], "Ni in a cycle": [0, 0, 0.01, 0.091, 0.48, 2.3, 3.3], "Si in a cycle": [0, 0, 0.0098, 0.091, 0.48, 2.3, 6.5], "Ni from the precursor alone, with no sink for its carbon": [0, 0.012, 0, 0, 0, 0, 0], "Ni from the precursor alone, if its residues can form solids, and its carbon graphite, with no barrier": [0, 0.012, 0, 0, 0, 0, 0], "still_changing_in_the_last_cycle": "125 and 425 to 500 °C", "C left in broken ligands by its first dose": [10, 10, 17, 22, 20, 20, 20], "at_250_°C_where_the_cycles_give_no_growth": {"left_on_each_nm2": {"I*": 4.6, "cyclo[CCHCHCHCH]*": 3.2, "Ni(cyclo[CCHCHCHCH])*": 0.44}, "most_limiting_step": "SiH2I2* → SiH2I* + I*, in the dose and purge of SiH2I2. Its barrier on the bare face is 0.24 eV. Made ten times faster both ways, it raises the growth a few cycles later from 0.091 to 0.32, the most of 12 tried that pile up no residue. Over the last 20 of 200 more cycles the mean growth is 0.33 with that haste, and 0.091 without."}}, "r²SCAN+rVV10": {"outcomes": {"50 to 300 °C": "no growth of NiSi2", "325 °C": "no growth of NiSi2, with solid C favoured", "350 to 425 °C": "self-limited growth, off the film's composition, with solid C favoured", "450 to 475 °C": "self-limited growth, with solid SiC favoured", "500 to 525 °C": "no growth of NiSi2, with solid SiC favoured", "550 to 575 °C": "no growth of NiSi2, with solid C favoured", "600 to 650 °C": "self-limited growth, with solid C favoured"}, "°C": [100, 150, 200, 250, 300, 350, 400], "Ni in a cycle": [0.0054, 0, 0, 0, 0.03, 0.18, 0.66], "Si in a cycle": [0, 0, 0, 0, 0.031, 0.18, 0.73], "Ni from the precursor alone, with no sink for its carbon": [0.0063, 0, 0, 0, 0, 0, 0], "Ni from the precursor alone, if its residues can form solids, and its carbon graphite, with no barrier": [0.0063, 0, 0, 0, 0, 0, 0], "still_changing_in_the_last_cycle": "100 and 475 to 550 °C", "C left in broken ligands by its first dose": [7.2, 9.8, 16, 16, 16, 16, 15], "at_325_°C_where_the_cycles_give_no_growth": {"left_on_each_nm2": {"I*": 4.9, "cyclo[CCHCHCHCH]*": 3.4, "Ni(cyclo[CCHCHCHCH])*": 0.22, "CHCHCH*": 0.087}, "most_limiting_step": "SiH2I2* → SiH2I* + I*, in the dose and purge of SiH2I2. Its barrier on the bare face is 0.31 eV. Made ten times faster both ways, it raises the growth a few cycles later from 0.077 to 0.25, the most of 13 tried that pile up no residue. Over the last 20 of 200 more cycles the mean growth is 0.25 with that haste, and 0.077 without."}}, "optB88-vdW": {"outcomes": {"50 to 200 °C": "no growth of NiSi2", "225 to 250 °C": "no growth of NiSi2, with solid C favoured", "275 to 300 °C": "self-limited growth, off the film's composition, with solid C favoured", "325 to 425 °C": "self-limited growth, with solid SiC favoured", "450 to 650 °C": "self-limited growth, with solid C favoured"}, "°C": [100, 150, 200, 250, 300, 350, 400], "Ni in a cycle": [0, 0.0098, 0.012, 0.11, 0.58, 3.2, 2.6], "Si in a cycle": [0, 0.0093, 0.0097, 0.097, 0.55, 6.4, 5.1], "Ni from the precursor alone, with no sink for its carbon": [0, 0, 0, 0, 0, 0, 0], "Ni from the precursor alone, if its residues can form solids, and its carbon graphite, with no barrier": [0, 0, 0, 0, 0, 0, 0], "still_changing_in_the_last_cycle": "150 and 350 to 500 °C", "earlier_cycles_that_did_grow_where_the_last_doesn't,_if_ten_or_more": {"250 °C": 10}, "C left in broken ligands by its first dose": [10, 10, 11, 18, 20, 20, 20], "at_250_°C_where_the_cycles_give_no_growth": {"left_on_each_nm2": {"I*": 4.9, "cyclo[CCHCHCHCH]*": 2.8, "Ni(cyclo[CCHCHCHCH])*": 0.76}, "most_limiting_step": "SiH2I2* → SiH2I* + I*, in the dose and purge of SiH2I2. Its barrier on the bare face is 0.26 eV. Made ten times faster both ways, it raises the growth a few cycles later from 0.11 to 0.42, the most of 13 tried that pile up no residue. Over the last 20 of 200 more cycles the mean growth is 0.35 with that haste, and 0.11 without."}}, "RPBE": {"outcomes": {"50 to 650 °C": "no growth of NiSi2"}, "°C": [100, 150, 200, 250, 300, 350, 400], "Ni in a cycle": [0, 0, 0, 0, 0, 0, 0], "Si in a cycle": [0, 0, 0, 0, 0, 0, 0], "Ni from the precursor alone, with no sink for its carbon": [0, 0, 0, 0, 0, 0, 0], "Ni from the precursor alone, if its residues can form solids, and its carbon graphite, with no barrier": [0, 0, 0, 0, 0, 0, 0], "C left in broken ligands by its first dose": [0, 0, 0, 0, 0, 0, 0], "at_400_°C_where_the_cycles_give_no_growth": {"left_on_each_nm2": {"Si*": 1.5}, "most_limiting_step": "NiCp2* → Ni(Cp)* + (Cp)*, in the dose and purge of NiCp2. Its barrier on the bare face is 0.68 eV. Made ten times faster both ways, it raises the growth a few cycles later from 1.7e-05 to 0.00017, the most of 19 tried that pile up no residue. Over the last 20 of 200 more cycles the mean growth is 0.00017 with that haste, and 1.7e-05 without."}}, "rev-vdW-DF2, if every adsorbate crowds every other": {"50 to 225 °C": "no growth of NiSi2", "250 to 275 °C": "no growth of NiSi2, with solid C favoured", "300 °C": "self-limited growth, off the film's composition, with solid C favoured", "325 °C": "self-limited growth, off the film's composition", "350 °C": "self-limited growth, with solid C favoured; a dose converts or removes nearly all of the main solid within reach, so the amounts may depend on that assumed depth", "375 to 475 °C": "no growth of NiSi2", "500 °C": "no growth of NiSi2, with solid C favoured", "525 to 625 °C": "no growth of NiSi2", "650 °C": "no growth of NiSi2; the precursor by itself deposits more if its residues can form Ni3C (which is unstable to its elements at 300 °C, and so stands for an impure film)"}, "rev-vdW-DF2, if a metal atom can join or leave the film with one halogen, as at a kink": {"50 to 225 °C": "no growth of NiSi2", "250 °C": "no growth of NiSi2, with solid C favoured", "275 to 350 °C": "self-limited growth, off the film's composition, with solid C favoured", "375 to 400 °C": "self-limited growth, with solid SiC favoured", "425 to 650 °C": "self-limited growth, with solid C favoured"}}, "one_simulated_cycle": {"about": "Cycle 100 of rev-vdW-DF2's simulation at 350 °C, on each nm². Only the largest amounts are given.", "doses": [{"dose": "NiCp2", "gases_given_off_less_taken_up": {"NiCp2(g)": -2.3, "CpH(g)": 2.3, "HI(g)": 0.09, "I2(g)": 0.033}, "left_after_its_purge": {"I*": 3.1, "cyclo[CCHCHCHCH]*": 2.3, "Ni(cyclo[CCHCHCHCH])*": 0.76, "CHCHC*": 0.48, "CHCHCH*": 0.23}, "change_in_solids": {"NiSi(s)": -1.9, "Ni2Si(s)": 0.88, "Ni3Si2(s)": 0.57, "NiSi2(s)": -0.038}}, {"dose": "SiH2I2", "gases_given_off_less_taken_up": {"SiH2I2(g)": -3.3, "CpH(g)": 2.4, "HI(g)": 1.9, "I2(g)": 1.2, "SiI2(g)": 0.89, "SiI4(g)": 0.079, "I(g)": 0.027}, "left_after_its_purge": {"I*": 3.3, "cyclo[CCHCHCHCH]*": 0.64, "CHCHC*": 0.48, "CHCHCH*": 0.23}, "change_in_solids": {"NiSi(s)": 4.2, "Ni2Si(s)": -0.88, "Ni3Si2(s)": -0.56, "NiSi2(s)": 0.052}}]}, "simulated_window_up_to_400_°C": {"rev-vdW-DF2": "none", "r²SCAN+rVV10": "none", "optB88-vdW": "none", "RPBE": "none", "agreement": "No functional has one.", "rev-vdW-DF2, if every adsorbate crowds every other": "none", "rev-vdW-DF2, if a metal atom can join or leave the film with one halogen, as at a kink": "none", "self-limited growth, without the window's other conditions": {"rev-vdW-DF2": "275 to 400 °C", "r²SCAN+rVV10": "350 to 400 °C", "optB88-vdW": "275 to 400 °C", "RPBE": "none"}}}